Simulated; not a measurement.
{"formula": "Ba9Sr2Ca", "space_group": "P4/mmm", "property": "plasma frequency and Fermi velocity", "method": {"name": "r²SCAN", "program": "The DFT code and BoltzTraP2 26.3.1", "known_error": "In our tests on 28 metals, its plasma frequencies missed the measured ones by 13% in the median and were mostly too high, most of all in the magnets Fe and FeSn, at 1.7 and 2.6 times the measured."}, "notes": ["BoltzTraP2 interpolated the bands from 495 irreducible k-points. The sums over the Fermi surface are at 300 K, without spin–orbit coupling. The plasma frequency is Drude's, unscreened. All electrons are taken to have one mean free path λ, which isn't calculated. Correlations that make electrons heavier are left out.", "These are the figures of the magnetic order that is given, and can change much with that order."], "caution": "The crystal's structure or ground state is in some doubt; see the notes after the results.", "structure": {"cell": {"a": 7.017, "c": 15.46}, "sites": [["Ba", "1a", 0, 0, 0], ["Ba", "2e", 0, 0.5, 0.5], ["Ba", "2g", 0, 0, 0.3317], ["Ba", "4i", 0, 0.5, 0.1619], ["Sr", "2h", 0.5, 0.5, 0.3309], ["Ca", "1c", 0.5, 0.5, 0]], "relaxed_in": "r²SCAN", "starting_structure": "a calculated one from the Alexandria database"}, "values": {"plasma_frequency_eV": 1.78, "rms_fermi_velocity_1e5_m_per_s": 3.03, "resistivity_times_mean_free_path_1e-16_ohm_m2": 51.0, "lowest_plasma_frequency_eV": 1.75, "highest_plasma_frequency_eV": 1.84, "resistivity_times_mean_free_path_along_best_axis_1e-16_ohm_m2": 47.7, "resistivity_times_mean_free_path_along_worst_axis_1e-16_ohm_m2": 52.8}, "ground_state": {"method": "r²SCAN", "program": "dft", "energy_above_hull_meV_per_atom": 13, "magnetic_order": "ferromagnetic"}, "notes_on_the_results": {"notes": ["The plasma frequency is 1.75 eV in the ab plane and 1.84 along c, with a root mean square of 1.78.", "The resistivity times λ is 52.8 × 10⁻¹⁶ Ω m² in the ab plane and 47.7 along c, with a harmonic mean of 51.0.", "The mean plasma frequency is 1.41 eV for the majority spin and 1.09 eV for the minority spin, which add in squares. In these sums the two spins have 0.50 and 0.34 states per eV and atom, with root-mean-square velocities of 3.10 and 2.92 × 10⁵ m/s. With one relaxation time, the current's spin polarisation is 26%, in favour of the majority spin.", "The remaining notes are on the crystal's structure and ground state.", "DFT often gives a metal weak moments that the real one lacks, so this one's may not be real."]}, "run_times": {"this_property": ["r²SCAN single point with band energies, 9 runs (12 atoms, 128 k-points, spin-polarised): from 59 s (bands at 18 k-points) to 2.8 min (bands at 495 k-points) on 16 vCPUs (AMD EPYC), summing to 17 min.", "BoltzTraP2, band interpolation and Boltzmann transport, 5 runs (12 atoms): from 4 s (28 bands, 18 irreducible k-points) to 11 s (30 bands, 495 irreducible k-points) on 4 vCPUs (AMD EPYC), summing to 27 s.", "Together these used 4.6 vCPU-hours."]}}